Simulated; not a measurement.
{"formula": "InGeS3", "space_group": "C2/m", "property": "phonon spectrum", "method": {"name": "harmonic phonons by finite displacements in r²SCAN+rVV10", "program": "The DFT code for the forces and phonopy 4.13 for the interpolation, with our own scripts for the force constants and sums", "known_error": "In our tests of r²SCAN on insulators without moments, the highest optical frequency at Γ, without any longitudinal shift, was typically 1.3% from the measured one (91 crystals) and the entropy at 298 K 1.2% (62), with nine in ten within about 6 and 4%, but one soft polar mode was 30% too low."}, "notes": ["The force constants are from frozen waves at 6 distinct wavevectors, on a superlattice that is at least 7 Å across.", "The LO–TO splitting is from Born charges and ε∞ found by perturbation theory with r²SCAN.", "The sums over the modes are given whether or not the crystal survives to each temperature, and leave out anharmonicity and thermal expansion.", "An instability between the calculated wavevectors could be missed, as could a weak one to a uniform strain.", "The Debye temperature is that of a Debye spectrum with the same mean frequency, and can lie far from the usual one, which rests on the sound waves.", "The dispersion's lines are in the reciprocal axes of the conventional cell, and run from Γ up to the wave that doubles the primitive cell. A point with * is interpolated, which is least sure for the lowest branches, and can make a real mode imaginary. At ζ = 0 the longitudinal modes have their shift for that direction. On a superlattice under 10 Å across, a low mode with * can be off by half or more, as one was in our test of HfVGe. Here the interpolation may well make the lowest modes too soft.", "Wavevectors q are in the reciprocal axes of the conventional cell."], "caution": "Some of these results are doubtful; see the notes after them.", "values": {"has_imaginary_modes": false, "highest_frequency_cm-1": 425, "optical_frequencies_at_gamma_cm-1": [37, 57, 73, 74, 78, 98, 108, 113, 147, 147, 149, 163, 188, 210, 211, 241, 250, 262, 279, 320, 326, 341, 354, 358, 386, 396, 424], "frequencies_at_zone_boundary_cm-1": {"q = (1, 0, 0)": [20, 37, 42, 55, 65, 80, 82, 82, 92, 109, 112, 144, 145, 160, 162, 171, 210, 212, 234, 254, 262, 296, 318, 328, 340, 352, 371, 400, 403, 419], "q = (1, 0, 1/2)": [20, 37, 43, 53, 72, 75, 75, 76, 99, 114, 114, 142, 145, 160, 163, 170, 210, 211, 231, 257, 263, 297, 318, 328, 340, 351, 368, 397, 406, 419], "q = (0, 0, 1/2)": [25, 28, 32, 32, 45, 72, 77, 88, 96, 101, 107, 138, 147, 160, 163, 188, 210, 212, 240, 252, 277, 280, 320, 327, 346, 354, 364, 386, 411, 425], "q = (1/2, 1/2, 0)": [49, 59, 68, 94, 100, 110, 120, 123, 132, 135, 150, 165, 173, 181, 219, 228, 239, 239, 241, 247, 269, 286, 335, 336, 348, 350, 352, 359, 368, 377], "q = (1/2, 1/2, 1/2)": [49, 58, 68, 95, 100, 116, 116, 121, 131, 133, 151, 164, 173, 179, 219, 228, 239, 241, 242, 247, 270, 286, 335, 336, 348, 350, 353, 358, 368, 378]}, "dispersion_cm-1": {"(ζ, 0, 0)": {"ζ = 0": [0, 0, 0, 37, 57, 74, 78, 83, 98, 113, 114, 147, 147, 149, 163, 188, 210, 211, 245, 250, 279, 283, 320, 326, 344, 354, 375, 386, 402, 424], "ζ = 1/2*": [13, 26, 40, 43, 62, 67, 82, 84, 98, 107, 120, 137, 146, 153, 161, 185, 210, 211, 242, 251, 267, 292, 319, 327, 343, 353, 372, 393, 402, 421], "ζ = 1": [20, 37, 42, 55, 65, 80, 82, 82, 92, 109, 112, 144, 145, 160, 162, 171, 210, 212, 234, 254, 262, 296, 318, 328, 340, 352, 371, 400, 403, 419]}, "(0, ζ, 0)": {"ζ = 0": [0, 0, 0, 37, 57, 73, 78, 78, 98, 108, 113, 147, 149, 158, 163, 188, 210, 237, 241, 250, 262, 279, 326, 341, 354, 358, 360, 386, 396, 424], "ζ = 1/2*": [50, 58, 71, 91, 100, 111, 116, 125, 133, 137, 144, 166, 171, 183, 220, 229, 238, 240, 241, 247, 269, 286, 335, 336, 348, 350, 352, 360, 368, 377], "ζ = 1": [20, 37, 42, 55, 65, 80, 82, 82, 92, 109, 112, 144, 145, 160, 162, 171, 210, 212, 234, 254, 262, 296, 318, 328, 340, 352, 371, 400, 403, 419]}, "(0, 0, ζ)": {"ζ = 0": [0, 0, 0, 37, 57, 74, 74, 78, 98, 108, 113, 147, 147, 149, 163, 188, 210, 211, 241, 250, 278, 279, 320, 326, 346, 354, 363, 386, 413, 424], "ζ = 1/4*": [16, 18, 21, 35, 51, 73, 77, 80, 98, 106, 110, 141, 147, 156, 163, 188, 210, 211, 241, 251, 277, 279, 320, 326, 346, 354, 364, 386, 412, 424], "ζ = 1/2": [25, 28, 32, 32, 45, 72, 77, 88, 96, 101, 107, 138, 147, 160, 163, 188, 210, 212, 240, 252, 277, 280, 320, 327, 346, 354, 364, 386, 411, 425]}}, "density_of_states": {"bin_width_cm-1": 25, "percent_of_modes": [1, 4, 7, 8, 10, 8, 7, 4, 4, 10, 6, 3, 1, 10, 9, 5, 2]}, "mean_frequency_cm-1": 207, "mean_frequency_by_element_cm-1": {"In": 107, "Ge": 202, "S": 243}, "debye_temperature_of_the_mean_frequency_K": 398, "widest_gap_cm-1": 21, "branch_groups": [{"branches": 22, "range_cm-1": [0, 297], "kinetic_energy_percent": {"S": 54, "In": 27, "Ge": 19}}, {"branches": 8, "range_cm-1": [318, 425], "kinetic_energy_percent": {"S": 76, "Ge": 24}}], "zero_point_energy_meV_per_atom": 38.6, "vibrational_free_energy_meV_per_atom": {"50 K": 38, "100 K": 34, "200 K": 16, "298 K": -11, "600 K": -137, "1000 K": -362}, "vibrational_entropy_J_per_K_mol_atoms": {"50 K": 4.0, "100 K": 10.8, "200 K": 22.6, "298 K": 31.1, "600 K": 47.6, "1000 K": 60.2}, "isochoric_heat_capacity_J_per_K_mol_atoms": {"50 K": 6.5, "100 K": 13.3, "200 K": 20.2, "298 K": 22.5, "600 K": 24.3, "1000 K": 24.7}, "isochoric_specific_heat_at_298_K_J_per_g_K": 0.397, "mean_on_site_force_constant_N_per_m": {"In": 109, "Ge": 236, "S": 131}, "rms_displacement_along_one_axis_at_298_K_Å": null, "rms_displacement_along_one_axis_at_0_K_Å": null, "rms_displacement_by_axis_at_298_K_Å": null}, "structure": {"cell": {"a": 12.357, "b": 3.628, "c": 10.1, "beta": 90.83}, "sites": [["In", "4i", 0.0955, 0, 0.4294], ["Ge", "4i", 0.3999, 0, 0.201], ["S", "4i", 0.1456, 0, 0.9227], ["S", "4i", 0.3097, 0, 0.3903], ["S", "4i", 0.4227, 0, 0.7581]], "relaxed_in": "r²SCAN+rVV10", "starting_structure": "a calculated one from the Alexandria database"}, "ground_state": {"method": "r²SCAN+rVV10", "program": "dft", "energy_above_hull_meV_per_atom": 87, "magnetic_order": "none"}, "notes_on_the_results": {"notes": ["No mode is imaginary at the wavevectors that were calculated. Between them the interpolation dips to 8i cm⁻¹ in a few modes, which is probably its own error. Calculated directly at q = (1/2, 0, 1/4), where it gave 8i, the lowest mode is 17 cm⁻¹.", "The optical frequencies at Γ are without the shift of the longitudinal modes, which takes none above the highest.", "The zone's boundary is listed only where a wave doubles the cell. The softest mode there has 79% of its kinetic energy on In and 19% on S, and moves the atoms mostly along c. In moves furthest.", "The displacements are unsettled and may be far off, and the sums at 50 to 200 K are less sure than the rest, since they rest on the longest waves, which the interpolation makes too soft.", "The remaining notes are on the crystal's structure and ground state.", "The crystal lies 87 meV per atom above another structure of this formula, one from our own calculations in space group R-3.", "At its size, the gap in r²SCAN+rVV10 is typically 20 to 40% too narrow, by our tests, and can be under half the real one."]}, "run_times": {"this_property": ["r²SCAN+rVV10 single point, 93 runs: from 5 s (10 atoms, 128 k-points) to 46 s (40 atoms, 40 k-points) on 16 vCPUs, summing to 26 min.", "r²SCAN+rVV10 single point (10 atoms, 160 k-points): 25 s on 4 vCPUs (AMD EPYC).", "r²SCAN DFPT permittivity and Born charges with their ground state (10 atoms, 108 k-points, further k-points of its own for the field's response): 34 s on 16 vCPUs (AMD EPYC).", "phonopy, phonon spectrum and thermal properties from given force constants (10 atoms): 4 s on 4 vCPUs (AMD EPYC).", "phonopy, phonon density of states from given force constants (10 atoms): 3 s on 4 vCPUs (AMD EPYC).", "phonopy, phonon dispersion from given force constants (10 atoms): 2 s on 4 vCPUs (AMD EPYC).", "Together these used 7.0 vCPU-hours."]}}